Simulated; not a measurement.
{"material": "GaN with Gd on 33.3% of the cation sites, stress-free", "series": ["GaN with 16 X on cation sites, in a cell of 48 formula units, stress-free: the element X changes", "GaN with n Gd on cation sites, in a cell of 48 formula units, stress-free: the number n changes"], "method": "Plane-wave PAW DFT in our DFT code, with static nuclei, in a neutral periodic cell of 48 formula units, Ga32Gd16N48. Structures were searched with the learned potential PET-MAD, which also proposed the steps, and relaxed on r²SCAN+rVV10's forces at the k-point (¼, ¼, ¼). Values in r²SCAN, PBEsol and LDA are each relaxed again in that functional, on its own lattice, and HSE06's are single points on the r²SCAN+rVV10 structures. Energies, gaps and charges are taken on four k-points that include Γ, after a search for lower electronic states, which also tries spin in the main method, and in the others if the gap is narrow. A gap is between the last filled and the first empty level there, a defect's included. The smooth cutoff is centred at 570 eV, or 510 eV in HSE06. The cell's size and c/a are free, and it keeps its hexagonal or cubic shape. The cations are in one fixed quasi-random arrangement. The 4f shell of Gd is held in the core. Coordinations are Hoppe's effective ones, with their weighted bond lengths. The layered structure is the wurtzite's own cell, relaxed with each column's mean buckling held at zero, so it needn't be a minimum. Rock salt and zinc blende have a quasi-random arrangement of their own. Two cells' levels are lined up by the mean electrostatic potential at their N atoms. There is no vibrational, surface or interface energy.", "known_errors": ["The checks against measurements give mean differences, for r²SCAN+rVV10 unless another method is named. Our marks were set beforehand. A value's is in brackets, and changes between compositions or stresses have to be within 50% of their size, with 80% going the right way.", "The lattice constant a, against AlScN and GaScN films: 0.8% off on 13 values (mark 1%); the changes are 31% off; 9 of 9 go the right way. This met our marks.", "The ratio c/a, against AlScN, AlBN, GaScN and ZnMgO films: 0.9% off on 20 values (mark 1.5%); the changes are 33% off; 12 of 12 go the right way. This met our marks.", "The HSE06 gap, against AlScN, AlBN, AlYN and ZnMgO films: 12% off on 13 values (mark 10%); the changes are 39% off; 7 of 8 go the right way. This missed our marks.", "The dopant's share past which rock salt is lower than wurtzite, against where it first appears in films: 33% off on 4 values (mark 25%). This missed our marks. It's 49% against 35 to 40% in AlScN, 37% against 58% in ZnMgO, and 19% against 30% in AlCrN.", "Other dopants weren't checked, nor the effects of vacancies or strain.", "VASP's r²SCAN+rVV10 differs by 1% on 7 energies (of 339 meV per formula unit on average).", "In undoped crystals, on 33 energies (of 350 meV per formula unit on average), the differences from the RPA are 3% for r²SCAN+rVV10, 5% for r²SCAN, 9% for PBEsol, 6% for LDA and 4% for HSE06.", "A doped cell's stress-free phases are searched twice, the second time harder. So a lower form may remain.", "Another quasi-random arrangement of the dopants changed 36 energies between phases by 5% on average, and 27 meV per formula unit at most."], "energy_over_the_wurtzite_phase_meV_per_formula_unit": {"layered hexagonal (held flat)": {"r²SCAN+rVV10": 277.8, "r²SCAN": 280.5, "PBEsol": 252.4, "LDA": 262.8, "HSE06": 278.1, "methods_agree_on_the_sign": "yes"}, "zinc blende": {"r²SCAN+rVV10": 63.8, "r²SCAN": 63.5, "PBEsol": 60.4, "LDA": 60.9, "HSE06": 69.0, "methods_agree_on_the_sign": "yes"}}, "lowest_of_these": {"r²SCAN+rVV10": "wurtzite", "r²SCAN": "wurtzite", "PBEsol": "wurtzite", "LDA": "wurtzite", "HSE06": "wurtzite"}, "changes": {"from": "GaN, stress-free", "the layered hexagonal (held flat) phase's energy over the wurtzite phase's, in meV per formula unit": {"r²SCAN+rVV10": -212.4, "r²SCAN": -214.9, "PBEsol": -215.7, "LDA": -224.2, "HSE06": -211.6, "methods_agree_on_the_sign": "yes"}, "the zinc blende phase's energy over the wurtzite phase's, in meV per formula unit": {"r²SCAN+rVV10": 50.1, "r²SCAN": 49.5, "PBEsol": 48.8, "LDA": 50.1, "HSE06": 50.1, "methods_agree_on_the_sign": "yes"}, "the wurtzite phase's gap, in eV": {"r²SCAN+rVV10": -0.28, "r²SCAN": -0.26, "PBEsol": -0.22, "LDA": -0.31, "HSE06": -0.36, "methods_agree_on_the_sign": "yes"}, "the wurtzite phase's last filled and first empty levels, in eV": {"HSE06": [-0.5, -0.86]}}, "phases": {"wurtzite": {"search": "PET-MAD relaxed 51 starts, of which 51 kept this phase, and r²SCAN+rVV10 refined 2.", "r²SCAN+rVV10": {"a_A": 3.404, "c_A": 5.354, "c_over_a": 1.573, "mean_u": 0.3872, "least_and_most_buckling_of_a_column_A": [0.32, 0.77], "volume_per_cation_site_A3": 26.87, "by_element": {"Ga": {"coordination": 3.9, "bond_A": 1.975, "bader_charge_e": 1.61}, "Gd": {"coordination": 4.0, "bond_A": 2.262, "bader_charge_e": 1.88}, "N": {"coordination": 3.5, "bond_A": 2.022, "bader_charge_e": -1.7}}}, "r²SCAN": {"a_A": 3.413, "c_A": 5.37}, "PBEsol": {"a_A": 3.405, "c_A": 5.347}, "LDA": {"a_A": 3.373, "c_A": 5.298}, "gap_eV": {"r²SCAN+rVV10": 2.09, "r²SCAN": 2.1, "PBEsol": 1.67, "LDA": 1.82, "HSE06": 2.9}}, "layered hexagonal (held flat)": {"r²SCAN+rVV10": {"a_A": 3.551, "c_A": 4.903, "c_over_a": 1.381, "mean_u": 0.5, "least_and_most_buckling_of_a_column_A": [0.0, 0.0], "volume_per_cation_site_A3": 26.77, "by_element": {"Ga": {"coordination": 3.6, "bond_A": 1.976, "bader_charge_e": 1.61}, "Gd": {"coordination": 4.5, "bond_A": 2.292, "bader_charge_e": 1.9}, "N": {"coordination": 3.3, "bond_A": 2.031, "bader_charge_e": -1.71}}}, "r²SCAN": {"a_A": 3.552, "c_A": 4.961}, "PBEsol": {"a_A": 3.557, "c_A": 4.858}, "LDA": {"a_A": 3.526, "c_A": 4.804}, "gap_eV": {"r²SCAN+rVV10": 1.49, "r²SCAN": 1.52, "PBEsol": 1.09, "LDA": 1.25, "HSE06": 2.2}, "last_filled_and_first_empty_levels'_shifts_from_the_wurtzite_phase_eV": {"HSE06": [0.61, -0.09]}}, "rock salt": {"search": "PET-MAD relaxed 67 starts, of which 55 kept this phase, and r²SCAN+rVV10 refined 4.", "not_found": "In r²SCAN+rVV10 it distorted past our own limit of 0.40 Å rms. It ended 1.06 Å rms from that lattice's sites. That end lies at +277.7 meV per formula unit from the wurtzite phase."}, "zinc blende": {"search": "PET-MAD relaxed 51 starts, of which 51 kept this phase, and r²SCAN+rVV10 refined 2.", "r²SCAN+rVV10": {"a_A": 4.756, "volume_per_cation_site_A3": 26.89, "by_element": {"Ga": {"coordination": 4.0, "bond_A": 1.974, "bader_charge_e": 1.6}, "Gd": {"coordination": 4.0, "bond_A": 2.257, "bader_charge_e": 1.86}, "N": {"coordination": 3.5, "bond_A": 2.022, "bader_charge_e": -1.69}}}, "r²SCAN": {"a_A": 4.769}, "PBEsol": {"a_A": 4.756}, "LDA": {"a_A": 4.711}, "gap_eV": {"r²SCAN+rVV10": 2.09, "r²SCAN": 2.09, "PBEsol": 1.65, "LDA": 1.8, "HSE06": 2.87}, "last_filled_and_first_empty_levels'_shifts_from_the_wurtzite_phase_eV": {"HSE06": [0.0, -0.03]}}}, "r²SCAN+rVV10_structure_of_the_wurtzite_phase": {"cell_A": [[10.213, 0.0, 0.0], [0.0, 11.793, 0.0], [0.0, 0.0, 10.708]], "fractional_positions": {"Ga": "0.9989 0.0167 0.9957; 0.1682 0.2408 0.9990; 0.9975 0.1565 0.2477; 0.9921 0.0123 0.5033; 0.1450 0.2574 0.5015; 0.9916 0.1721 0.7501; 0.1614 0.4125 0.7519; 0.9906 0.6729 0.2646; 0.1540 0.9289 0.2622; 0.9864 0.4945 0.5152; 0.9911 0.6711 0.7435; 0.1561 0.9213 0.7509; 0.3329 0.1692 0.2658; 0.5103 0.4041 0.2620; 0.5175 0.2482 0.4957; 0.3367 0.4944 0.0120; 0.5012 0.7444 0.9948; 0.5206 0.9212 0.2609; 0.5186 0.7496 0.5066; 0.5093 0.9084 0.7421; 0.8306 0.2448 0.9922; 0.6755 0.1575 0.2634; 0.6810 0.9951 0.5031; 0.8328 0.2480 0.5066; 0.6766 0.1613 0.7408; 0.8293 0.4118 0.7466; 0.6523 0.4979 0.9956; 0.8434 0.9217 0.2614; 0.6824 0.5020 0.5083; 0.8292 0.7510 0.5102; 0.6747 0.6689 0.7449; 0.8426 0.9252 0.7425", "Gd": "0.1546 0.4055 0.2347; 0.9896 0.4919 0.9728; 0.1415 0.7608 0.0134; 0.1538 0.7571 0.4906; 0.3352 0.9940 0.0132; 0.5061 0.2575 0.0133; 0.3453 0.0023 0.4790; 0.3248 0.1617 0.7343; 0.5113 0.4151 0.7396; 0.3456 0.6744 0.2358; 0.3324 0.4898 0.4844; 0.3345 0.6720 0.7590; 0.6714 0.0008 0.9969; 0.8287 0.4081 0.2523; 0.8185 0.7587 0.9873; 0.6762 0.6689 0.2527", "N": "0.9987 0.0014 0.1857; 0.1664 0.2182 0.1835; 0.9903 0.1699 0.4356; 0.1318 0.4128 0.4430; 0.0001 0.0117 0.6867; 0.1372 0.2599 0.6844; 0.9993 0.1771 0.9362; 0.1860 0.4026 0.9489; 0.9883 0.5265 0.1810; 0.1511 0.7638 0.2330; 0.9710 0.6515 0.4481; 0.1436 0.9410 0.4390; 0.9962 0.4994 0.7069; 0.1463 0.7602 0.7067; 0.9867 0.6686 0.9205; 0.1488 0.9366 0.9326; 0.3418 0.0006 0.2354; 0.5067 0.2386 0.2253; 0.3279 0.1989 0.4511; 0.5337 0.4088 0.4472; 0.3336 0.9724 0.6941; 0.5206 0.2325 0.6768; 0.3279 0.1695 0.9433; 0.4904 0.4322 0.9442; 0.3508 0.4798 0.2069; 0.5182 0.7788 0.1724; 0.3550 0.6794 0.4520; 0.5365 0.9036 0.4401; 0.3137 0.4911 0.6928; 0.5244 0.7522 0.6856; 0.3310 0.6605 0.9834; 0.5033 0.8936 0.9215; 0.6786 0.0014 0.2109; 0.8344 0.2265 0.1784; 0.6768 0.1596 0.4463; 0.8325 0.4102 0.4638; 0.6741 0.9979 0.6894; 0.8328 0.2490 0.6894; 0.6778 0.1731 0.9211; 0.7987 0.4021 0.9323; 0.6483 0.4886 0.1784; 0.8538 0.7685 0.1970; 0.6746 0.6634 0.4600; 0.8419 0.9160 0.4482; 0.6928 0.5132 0.6873; 0.8339 0.7586 0.6957; 0.6441 0.6519 0.9291; 0.8554 0.9356 0.9222"}}, "run_times": ["one phase's search with PET-MAD, and its r²SCAN+rVV10 relaxations in our DFT code, 5 runs (96 atoms): 208 to 1,917 s each on 4 vCPUs (AMD EPYC).", "one phase's search with PET-MAD, and its r²SCAN+rVV10 relaxations in our DFT code (96 atoms): 286 s on 8 vCPUs (AMD EPYC).", "one route's r²SCAN+rVV10 relaxations and elastic bands in our DFT code, with starts and steps from PET-MAD (96 atoms): 1,654 s on 4 vCPUs (AMD EPYC).", "r²SCAN+rVV10 single points in our DFT code, with a search for lower electronic states and Bader charges (96 atoms): 887 s on 16 vCPUs (Intel Xeon).", "the phases, bands and saddle relaxed again in r²SCAN, in our DFT code, with steps from PET-MAD (96 atoms): 963 s on 8 vCPUs (AMD EPYC).", "r²SCAN single points in our DFT code, with a search for lower electronic states (96 atoms): 133 s on 16 vCPUs (AMD EPYC).", "the phases, bands and saddle relaxed again in PBEsol, in our DFT code, with steps from PET-MAD (96 atoms): 653 s on 8 vCPUs (AMD EPYC).", "PBEsol single points in our DFT code, with a search for lower electronic states (96 atoms): 116 s on 16 vCPUs (AMD EPYC).", "the phases, bands and saddle relaxed again in LDA, in our DFT code, with steps from PET-MAD (96 atoms): 297 s on 8 vCPUs (AMD EPYC).", "LDA single points in our DFT code, with a search for lower electronic states (96 atoms): 96 s on 16 vCPUs (AMD EPYC).", "HSE06 single points in our DFT code, with a search for lower electronic states (96 atoms): 92 s on one H200."]}